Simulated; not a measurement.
{"title": "Selective deposition: a molecule's loss from a full layer of hexyne [3-hexyne] on amorphous HfO₂ with 6.7 OH per nm², by H₂ [hydrogen]", "notation": "A star marks what is bound to the surface. Where an atom or a bond is called the face's, it may be the layer's.", "scope": "Only a few sorts of loss were searched, and “the by-product” is whatever leaves the layer. No other isomer of what leaves was searched.", "series": [{"series": "Selective deposition: a molecule's loss from a layer of hexyne [3-hexyne] on each surface, by H₂ [hydrogen]", "what_changes": "the surface"}, {"series": "Selective deposition: a molecule's loss from a layer of each inhibitor on amorphous HfO₂ with 6.7 OH per nm², by H₂ [hydrogen]", "what_changes": "the inhibitor"}, {"series": "Selective deposition: a molecule's loss from a layer of hexyne [3-hexyne] on amorphous HfO₂ with 6.7 OH per nm², by each co-reactant", "what_changes": "the co-reactant"}], "method": {"slab": "The slab was cut from a glass that the learned potential PET-MAD-S 1.6 quenched from the melt, and that r²SCAN+rVV10 relaxed to zero stress. Its lower part is held, and carries three split water molecules. That potential placed the water, and annealed the slab, and r²SCAN+rVV10 then chose among several forms. It carries a layer of C₆H₁₁ from hexyne, held by C–O bonds, in place of some of the face's H (hexyne + H* → C₆H₁₁*), with 3 in the cell, or 2.5 per nm². Learned potentials proposed that packing, and it's full by our own criterion. For each sort of loss up to three molecules were tried, from the half that the potential finds better held (or the nearest pairs, for a disulfide), and the easiest is given. A weaker one may go sooner, and the last ones later. For this record DFT relaxed all but the 49 held atoms of the slab's 153 (Hf₂₈C₁₈H₄₄O₆₃), in a periodic cell of 11.05 by 10.82 Å at 92° (1.19 nm²) that is 32.5 Å high.", "dft": "Plane-wave PAW DFT, with a cutoff of 540 eV (around which the plane waves fade out), the Γ point alone, Gaussian smearing of 0.01 eV and a dipole correction. Each gas is one molecule in a box, at the same cutoff. Structures were converged on r²SCAN+rVV10's own forces, to 0.03 eV/Å unless a doubt says otherwise, by our optimiser, in which a learned potential only chooses the next point. Each energy is then a single point with a search for lower electronic states, magnetic ones included. The values in HSE06-D3(BJ), optB88-vdW, rev-vdW-DF2 and ωB97M-V are such single points on r²SCAN+rVV10's structures, and not those methods' own minima or saddles.", "search_for_poses": "The bound state is the lowest unreacted one that the searches for reactions met, so only places near the reacting sites were tried.", "search_for_reactions": "The sorts of reaction were chosen by rule, from the molecule's groups and the face's sites. Each was searched with the potential PET-MAD (PET-MAD-S 1.6, learned from r²SCAN without spin), with D3(BJ) added, from many docked starts at a few sites of each kind, by climbing from half-made bonds and by driving them. DFT followed the likeliest paths of the likeliest sorts, going by their tops and by how firmly their products are held. A product is its own path's, where one was joined, and a lower one may lie at another site. A saddle has a negative curvature in DFT, and was followed down on both sides. No barrier was searched for between the gas, the bound state and a path's own start. A lower path, or another reaction altogether, may exist.", "warnings": "The optimiser's points go through the program's interface for dynamics, which can warn of a trajectory's energy whenever the search jumps to an unrelated structure. A real change of electronic state at a given structure shows against its single point, and is then listed as a doubt.", "states": "All of these are r²SCAN+rVV10's, unless a key names another method. An atom's number is its place in the cell, and a bonded neighbour is any atom within about 1.3 times the sum of the covalent radii, which at a saddle can be a mere contact. Energies count from the surface before the step, with any arriving gas far away. An imaginary wavenumber is from DFT's curvature along a direction that the optimiser's model gave, so its size is a lower limit. A slab's gap and edges are those of the whole thin slab at its k-points, surface states and underside included, so they aren't the material's own. Where a molecule has no bound empty level, its LUMO is a state of its box. The dipole is the whole cell's, and is positive where its positive end is on top. Lists of vibrations hold the other atoms still, and so can give a smaller imaginary one. Positions are those of the molecule and the atoms that hold it, with the vacuum along +z."}, "known_errors": ["This method's transition states missed our check against measurements: r²SCAN+rVV10 put 18 of 19, mostly of small molecules on silicon and metals, lower against the gas than experiments do, and was off by 0.38 eV on average (76% of their mean size, or 3.7 decades in a rate at 250 °C), and rev-vdW-DF2 by 0.30 eV (59%). A second check judged r²SCAN+rVV10's mean errors by pass marks that we fixed beforehand. Its measurements are mostly of small molecules, and its desorptions mostly of weakly bound ones, near 200 K. The 55 free-energy barriers to desorption from metals were 22% off, mostly too high, which passes, but is no better than guessing one value for all (rev-vdW-DF2 was 30% off, mostly too low, and misses). Without Au and Ag r²SCAN+rVV10's error is 32%, which would miss. The 31 on bare oxides and graphite were 18% off, which passes (rev-vdW-DF2 was 29% off, and misses). The 20 prefactors of desorption were 1.5 decades off, mostly too high, which only just passes, but is no better than guessing one value for all. The 16 free-energy barriers to a first reaction on metals were 26% off, mostly too low, which misses (rev-vdW-DF2 was 26% off, mostly too low, and misses). The 14 free-energy barriers to a layer's decomposition on metals were 51% off, mostly too high, which misses, and is no better than guessing one value for all (rev-vdW-DF2 was 50% off, and misses). The worst was four times too high, in a perfect layer that left its fragments no free site, and 3 more layers gave no value. The 10 chances that a precursor reacts at a collision were 4.2 decades off, too high in 8, which misses, and is no better than guessing one value for all (rev-vdW-DF2 was 4.0 decades off, too high in 8, and misses). About half of those references are our estimates from the dose that saturates a face, whereas the calculation is for its best site. The 12 chances that H₂ or CH₄ reacts at a collision with a metal were 1.6 decades off, too high in 12, which passes (rev-vdW-DF2 was 1.0 decades off, too high in 10, and passes). The 43 full layers' densities were 27% off, which misses. On metals the outcome was right for 42 of 43 molecules that react on heating, and 18 of 27 that leave whole, which misses. Another 5 of its slowest cases hadn't ended. No rate was checked for a precursor of Mo, Ru or Hf, on a native oxide, or for any precursor on a layer.", "Outside the rates, energies are electronic ones, extrapolated to no smearing, with no zero-point, thermal or entropy terms and no spin–orbit coupling. They hold for this slab and coverage, and the slab's size wasn't varied for this case.", "The layer is one small, perfect patch, and its neighbours' rearranging adds noise to every energy. A molecule beside a gap, a step or an earlier loss may go much sooner. One that has made further bonds to the face or to its neighbours, which this layer leaves out, may go much later.", "These are calculated steps on ideal slabs, and no forecast of whether or where a film grows, even where the methods agree. A rule that we built on such steps called 22 of 50 published cases of selective deposition rightly (44%), where always saying “no selectivity” gets 25."], "doubts": ["This is one patch of 1.2 nm² of one glass, whose sites differ from each other and from other patches'.", "The C₆H₁₂O that leaves is the enol. The ketone wasn't searched, and may leave sooner."], "binding": {"value": {"quantity": "adsorption energy, which is negative where it binds. With its sign turned it's the barrier to desorption, if none lies in the way of adsorption", "eV": {"r²SCAN+rVV10": -0.12, "HSE06-D3(BJ)": -0.09, "optB88-vdW": -0.11, "rev-vdW-DF2": -0.08, "ωB97M-V": -0.16}, "agreement": "The slab's 5 methods with dispersion agree on the sign, and span 0.08 eV, or 67% of r²SCAN+rVV10's value."}, "held_by": "no bond or hydrogen bond, going by distances", "shortest_distances_Å": {"its H to the face's Hf": 2.77}, "states": {"the surface alone": {"bonded_neighbours_Å": {"Hf73": "O59 1.96, O63 2.05, O77 2.08, O76 2.08, O66 2.23, O67 2.25"}, "bader_charges_e": {"Hf73": 2.68}, "gap_eV": {"r²SCAN+rVV10": 3.55, "HSE06-D3(BJ)": 4.46}, "band_edges_from_the_vacuum_eV": {"r²SCAN+rVV10": {"highest_filled": -4.74, "lowest_empty": -1.19}, "HSE06-D3(BJ)": {"highest_filled": -5.23, "lowest_empty": -0.77}}, "dipole_e_Å": 0.59}, "the free molecule": {"bonded_neighbours_Å": {"H154": "H155 0.74", "H155": "H154 0.74"}, "bader_charges_e": {"H154": 0.0, "H155": 0.0}, "homo_lumo_gap_eV": {"r²SCAN+rVV10": 10.91, "HSE06-D3(BJ)": 11.49}}, "the bound molecule": {"bonded_neighbours_Å": {"Hf73": "O59 1.96, O63 2.05, O76 2.08, O77 2.09, O66 2.22, O67 2.26", "H154": "H155 0.75", "H155": "H154 0.75"}, "bader_charges_e": {"Hf73": 2.68, "H154": 0.0, "H155": 0.0, "sum over the atoms from the gas": 0.0}, "gap_eV": {"r²SCAN+rVV10": 3.57, "HSE06-D3(BJ)": 4.48}, "dipole_e_Å": 0.58}}, "vibrations": {"method": "r²SCAN+rVV10, harmonic, with imaginary wavenumbers written as negative", "moving_atoms": "H2", "zero_point_energy_less_the_reactants_eV": 0.08, "wavenumbers_per_cm": [4321, 524, 302, 251, 205, 159]}, "positions_Å": "O59 6.71 10.47 13.49; O63 8.56 12.56 14.26; O66 6.23 12.71 14.99; O67 7.94 8.77 14.85; Hf73 7.61 10.98 15.15; O76 9.63 10.54 15.39; O77 6.23 10.90 16.72; H154 8.85 12.49 17.17; H155 8.14 12.51 17.41"}, "reactions": [{"sort": "the group's replacement by the co-reactant", "equation": "C₆H₁₁O* + H₂ → C₆H₁₂O + H*", "reacting_bonds": {"where_the_path's_search_began": "at a Hf atom bonded to six O, for the second molecule that was tried", "bonds_to_form": ["H155–O99", "H154–Hf71"], "bonds_to_break": ["H154–H155"], "bonds_free_to_break_or_stay": ["O99–Hf71"]}, "outcome": "One saddle was found on the path.", "doubts": ["Some of these results are doubtful; see the notes after them."], "reference": "Its energies count from another form of the surface, 0.11 eV below the prepared one in r²SCAN+rVV10, unlike the binding's. A barrier from the bound molecule, and the rates, take each state from its own form of the surface, and the plain difference of the two states' energies is 0.11 eV smaller.", "values": [{"quantity": "barrier, from the bound molecule to the highest saddle", "eV": {"r²SCAN+rVV10": 1.64, "HSE06-D3(BJ)": 1.58, "optB88-vdW": 1.59, "rev-vdW-DF2": 1.5, "ωB97M-V": 1.88}, "agreement": "The slab's 5 methods with dispersion span 0.38 eV, or 23% of r²SCAN+rVV10's value."}, {"quantity": "energy of the highest saddle, from the reactants apart", "eV": {"r²SCAN+rVV10": 1.52, "HSE06-D3(BJ)": 1.5, "optB88-vdW": 1.48, "rev-vdW-DF2": 1.42, "ωB97M-V": 1.72}, "agreement": "The slab's 5 methods with dispersion agree on the sign, and span 0.30 eV, or 20% of r²SCAN+rVV10's value."}, {"quantity": "reaction energy with all the products on the surface, from the reactants apart", "eV": {"r²SCAN+rVV10": 1.11, "HSE06-D3(BJ)": 1.01, "optB88-vdW": 1.14, "rev-vdW-DF2": 1.08, "ωB97M-V": 1.11}, "agreement": "The slab's 5 methods with dispersion agree on the sign, and span 0.13 eV, or 12% of r²SCAN+rVV10's value."}, {"quantity": "reaction energy with the by-product in the gas, from the reactants apart", "eV": {"r²SCAN+rVV10": 2.27, "HSE06-D3(BJ)": 2.26, "optB88-vdW": 2.46, "rev-vdW-DF2": 2.14, "ωB97M-V": 2.22}, "agreement": "The slab's 5 methods with dispersion agree on the sign, and span 0.32 eV, or 14% of r²SCAN+rVV10's value."}, {"quantity": "desorption energy of the by-product, which includes the surface's relaxation afterwards, with no barrier searched for", "eV": {"r²SCAN+rVV10": 1.16, "HSE06-D3(BJ)": 1.25, "optB88-vdW": 1.32, "rev-vdW-DF2": 1.06, "ωB97M-V": 1.11}, "agreement": "The slab's 5 methods with dispersion agree on the sign, and span 0.26 eV, or 22% of r²SCAN+rVV10's value."}], "notes": ["The search met a form of the surface 0.11 eV below the one that it began from, and energies count from the lower. A state that doesn't share that form may be too high by about as much."], "states": [{"state": "the path's start", "is": "a minimum", "energy_eV": 0.08, "lengths_Å": {"H155–O99": 2.76, "H154–Hf71": 2.78, "H154–H155": 0.75, "O99–Hf71": 1.98}}, {"state": "the saddle", "is": "a saddle", "energy_eV": 1.52, "lengths_Å": {"H155–O99": 1.57, "H154–Hf71": 2.14, "H154–H155": 0.83, "O99–Hf71": 3.29}, "angles_deg": {"H154–H155–O99": 178, "Hf71–O99–H155": 41, "H155–H154–Hf71": 93, "O99–Hf71–H154": 47}, "imaginary_wavenumber_per_cm": 228, "bonded_neighbours_Å": {"Hf71": "O56 2.00, O80 2.04, O70 2.08, O61 2.10, O67 2.14, H154 2.14, H155 2.33", "O99": "C123 1.34", "H154": "H155 0.83, Hf71 2.14", "H155": "H154 0.83, Hf71 2.33"}, "bader_charges_e": {"Hf71": 2.68, "O99": -1.24, "H154": -0.28, "H155": 0.25}, "gap_eV": {"r²SCAN+rVV10": 3.06, "HSE06-D3(BJ)": 3.95}, "dipole_e_Å": 0.41}, {"state": "the path's end", "is": "a minimum", "energy_eV": 1.11, "lengths_Å": {"H155–O99": 1.01, "H154–Hf71": 1.92, "H154–H155": 1.37, "O99–Hf71": 3.75}, "bonded_neighbours_Å": {"Hf71": "H154 1.92, O80 2.04, O56 2.05, O70 2.11, O61 2.14, O67 2.17", "O99": "H155 1.01, C123 1.37", "H154": "Hf71 1.92", "H155": "O99 1.01"}, "bader_charges_e": {"Hf71": 2.63, "O99": -1.21, "H154": -0.57, "H155": 0.58}, "gap_eV": {"r²SCAN+rVV10": 3.73, "HSE06-D3(BJ)": 4.65}, "dipole_e_Å": 0.57}, {"state": "the surface after the step", "is": "a minimum", "lengths_Å": {"H154–Hf71": 1.89}, "bonded_neighbours_Å": {"Hf71": "H154 1.89, O56 2.03, O80 2.04, O70 2.12, O67 2.18, O61 2.22", "H154": "Hf71 1.89"}, "bader_charges_e": {"Hf71": 2.6, "H154": -0.59}, "gap_eV": {"r²SCAN+rVV10": 3.66, "HSE06-D3(BJ)": 4.57}, "band_edges_from_the_vacuum_eV": {"r²SCAN+rVV10": {"highest_filled": -5.08, "lowest_empty": -1.42}, "HSE06-D3(BJ)": {"highest_filled": -5.59, "lowest_empty": -1.02}}, "dipole_e_Å": 0.43}, {"state": "the leaving gas", "is": "a molecule of C₆H₁₂O", "lengths_Å": {"H155–O99": 0.96}, "bonded_neighbours_Å": {"O99": "H155 0.96, C123 1.37", "H155": "O99 0.96"}, "bader_charges_e": {"O99": -1.15, "H155": 0.57}, "homo_lumo_gap_eV": {"r²SCAN+rVV10": 5.02, "HSE06-D3(BJ)": 5.31}}], "vibrations_at_its_top": {"method": "r²SCAN+rVV10, harmonic, with imaginary wavenumbers written as negative", "moving_atoms": "C6H14O", "zero_point_energy_less_the_reactants_eV": 0.08, "wavenumbers_per_cm": [3145, 3094, 3086, 3081, 3072, 3064, 3058, 3029, 3023, 3011, 2990, 2935, 1710, 1572, 1505, 1497, 1491, 1483, 1476, 1473, 1391, 1384, 1377, 1363, 1338, 1318, 1304, 1279, 1274, 1185, 1134, 1098, 1086, 1077, 1061, 1038, 1015, 990, 937, 900, 870, 813, 790, 768, 668, 543, 515, 386, 363, 324, 282, 263, 256, 208, 185, 99, 90, 71, 63, 49, 44, 29, -207]}, "positions_Å": {"the saddle": "O56 6.78 6.85 13.45; O61 8.29 4.74 14.78; O67 7.87 8.68 14.93; O70 5.87 5.46 15.89; Hf71 7.50 6.61 15.30; O80 9.51 6.81 15.62; O99 5.95 8.47 17.53; H120 3.50 8.99 17.87; C121 7.28 9.01 20.11; C122 6.16 7.99 19.87; C123 5.30 8.39 18.70; C124 3.98 8.67 18.80; C125 3.11 8.70 20.02; C126 1.99 9.73 19.89; H127 7.90 9.13 19.22; H128 7.93 8.69 20.93; H129 6.87 9.99 20.36; H130 5.55 7.87 20.77; H131 6.60 7.01 19.65; H132 2.64 7.71 20.19; H133 3.69 8.91 20.92; H134 2.40 10.74 19.77; H135 1.33 9.74 20.76; H136 1.37 9.51 19.01; H154 7.68 6.82 17.42; H155 7.10 7.40 17.46", "the surface after the step": "O56 6.73 6.88 13.47; O61 8.29 4.68 14.82; O67 7.93 8.74 14.86; O70 5.88 5.36 15.90; Hf71 7.46 6.67 15.35; O80 9.48 6.83 15.62; H154 6.82 7.51 16.92"}, "notes_on_the_results": {"doubts": ["Another proposed path, which might be lower, came to nothing in DFT. The path has a hump, at which no saddle was found."]}}, {"sort": "the group's removal with the co-reactant", "equation": "C₆H₁₁* + H₂ → C₆H₁₂ + H*", "outcome": "DFT joined no sound path from the reactants to the product. A further search near the proposed top found a saddle.", "doubts": ["Some of these results are doubtful; see the notes after them."], "values": [{"quantity": "barrier, from the bound molecule to the highest saddle", "eV": {"r²SCAN+rVV10": 2.95, "HSE06-D3(BJ)": 2.91, "optB88-vdW": 3.05, "rev-vdW-DF2": 2.9, "ωB97M-V": 3.3}, "agreement": "The slab's 5 methods with dispersion span 0.40 eV, or 14% of r²SCAN+rVV10's value."}, {"quantity": "energy of the highest saddle, from the reactants apart", "eV": {"r²SCAN+rVV10": 2.83, "HSE06-D3(BJ)": 2.83, "optB88-vdW": 2.94, "rev-vdW-DF2": 2.83, "ωB97M-V": 3.14}, "agreement": "The slab's 5 methods with dispersion agree on the sign, and span 0.31 eV, or 11% of r²SCAN+rVV10's value."}, {"quantity": "reaction energy with the by-product in the gas, from the reactants apart", "eV": {"HSE06-D3(BJ)": -0.25, "optB88-vdW": -0.03, "rev-vdW-DF2": -0.28, "ωB97M-V": -0.24}}], "states": [{"state": "the saddle", "lengths_Å": {"C123–H154": 1.53, "H155–O99": 1.01, "H154–H155": 1.68, "C123–O99": 1.46}, "imaginary_wavenumber_per_cm": 854, "bonded_neighbours_Å": {"O99": "H155 1.01, C123 1.46, Hf71 2.20", "C123": "C124 1.39, C122 1.51, O99 1.46", "H154": "Hf73 2.23", "H155": "O99 1.01, Hf71 2.20"}, "bader_charges_e": {"O99": -1.23, "C123": 0.39, "H154": -0.34, "H155": 0.61}, "gap_eV": {"r²SCAN+rVV10": 2.65, "HSE06-D3(BJ)": 3.43}, "dipole_e_Å": 0.57}, {"state": "the surface after the step", "is": "a minimum", "lengths_Å": {"H155–O101": 0.96}, "bonded_neighbours_Å": {"O101": "H155 0.96, Hf55 1.97", "H155": "O101 0.96"}, "bader_charges_e": {"O101": -1.25, "H155": 0.58}, "gap_eV": {"r²SCAN+rVV10": 4.01, "HSE06-D3(BJ)": 4.87}, "band_edges_from_the_vacuum_eV": {"r²SCAN+rVV10": {"highest_filled": -5.19, "lowest_empty": -1.18}, "HSE06-D3(BJ)": {"highest_filled": -5.7, "lowest_empty": -0.83}}, "dipole_e_Å": 0.6}], "notes_on_the_results": {"doubts": ["Its saddle is that of one stage of the reaction, and wasn't joined to the reactants and the product, so a higher one may lie on the way."]}}], "rates": {"about": "Rates are by transition-state theory, from each named method's energies on r²SCAN+rVV10's structures, with a value for each temperature. The spread is the range of the methods' logarithms. rev-vdW-DF2 and optB88-vdW are close kin, so their agreement shows little. Gases are ideal, with their translation, rigid rotation, symmetry number and spin. Calculated vibrations are r²SCAN+rVV10's harmonic ones, of the whole molecule and of the surface's light atoms that it engages. A small imaginary one counts as real, and any under 50 cm⁻¹ is raised to that. Estimated vibrations come from a rule of ours, which turns a gas's rigid motions into soft vibrations and is fitted to calculated ones, so their prefactors are only typical ones. On 919 calculated states, most of them outside that fit, it misses the free energy's thermal part by 12% on average (about 13-fold in a rate at 280 °C), and by far more with bulky ligands, so it's shifted to match a like calculated state where there is one. Every site is taken to cover 0.2 nm², to match the calculated one, to ignore its neighbours and to trap each molecule that strikes it while it's empty. Desorption follows from that by detailed balance. “At once” marks a constant over kT/h, about 10¹³ s⁻¹, where this theory fails and no spread is given. A reaction's rate is how fast an unreacted site is converted for good, if that were its only reaction. A layer's group that leaves as a molecule counts as lost only once it's in the gas. The rate includes the wait for a molecule, so it can't exceed the collisions, and methods that all reach that limit may still differ on the barrier. Tunnelling, other conformers and a weakly bound molecule's free gliding are left out, so the spread isn't the whole error. These are single steps on an ideal face, and not rates of growth.", "celsius": [150, 250, 350, 450], "gas_pressure_Pa": 10, "log10_collisions_with_a_site_per_second": [5.3, 5.2, 5.2, 5.1], "the_whole_molecule": {"vibrations": "calculated", "entropy_of_adsorption_J_per_mol_K_at_250_C_and_1_bar": -91, "desorption": {"log10_rate_constant_per_second": {"r²SCAN+rVV10": ["at once", "at once", "at once", "at once"], "rev-vdW-DF2": ["at once", "at once", "at once", "at once"], "optB88-vdW": ["at once", "at once", "at once", "at once"], "HSE06-D3(BJ)": ["at once", "at once", "at once", "at once"], "ωB97M-V": ["at once", "at once", "at once", "at once"]}}, "log10_share_of_sites_taken_if_it_did_not_react": {"r²SCAN+rVV10": [-8.2, -8.3, -8.3, -8.4], "rev-vdW-DF2": [-8.7, -8.7, -8.7, -8.7], "optB88-vdW": [-8.3, -8.4, -8.4, -8.5], "HSE06-D3(BJ)": [-8.6, -8.6, -8.6, -8.6], "ωB97M-V": [-7.7, -7.9, -8.1, -8.1], "spread": [1.0, 0.8, 0.6, 0.6]}}, "reactions": [{"equation": "C₆H₁₁O* + H₂ → C₆H₁₂O + H*", "vibrations": "calculated", "over_its_transition_state_from_the_bound_molecule": {"log10_prefactor_per_second_at_250_C": 11.7, "arrhenius_activation_energy_eV_at_250_C": {"r²SCAN+rVV10": 1.58, "rev-vdW-DF2": 1.43, "optB88-vdW": 1.52, "HSE06-D3(BJ)": 1.52, "ωB97M-V": 1.81}, "log10_rate_constant_per_second": {"r²SCAN+rVV10": [-7.1, -3.5, -1.1, 0.7], "rev-vdW-DF2": [-5.4, -2.1, 0.1, 1.7], "optB88-vdW": [-6.5, -3.0, -0.6, 1.0], "HSE06-D3(BJ)": [-6.4, -3.0, -0.6, 1.1], "ωB97M-V": [-9.9, -5.8, -3.0, -1.0], "spread": [4.5, 3.7, 3.1, 2.7]}}, "log10_reverse_rate_constant_per_second": {"r²SCAN+rVV10": [9.5, 10.2, 10.7, 11.0], "rev-vdW-DF2": [10.3, 10.8, 11.2, 11.5], "optB88-vdW": [10.4, 10.9, 11.2, 11.5], "HSE06-D3(BJ)": [8.5, 9.4, 10.0, 10.4], "ωB97M-V": [7.1, 8.2, 9.0, 9.6], "spread": [3.3, 2.7, 2.2, 1.9]}, "desorption_of_its_by_product": {"log10_prefactor_per_second_at_250_C": 17.9, "arrhenius_activation_energy_eV_at_250_C": {"r²SCAN+rVV10": 1.08, "rev-vdW-DF2": 0.98, "optB88-vdW": 1.24, "HSE06-D3(BJ)": 1.17, "ωB97M-V": 1.03}, "log10_rate_constant_per_second": {"r²SCAN+rVV10": [5.0, 7.5, 9.2, 10.4], "rev-vdW-DF2": [6.2, 8.5, 10.0, 11.1], "optB88-vdW": [3.1, 6.0, 7.9, 9.2], "HSE06-D3(BJ)": [4.0, 6.7, 8.5, 9.8], "ωB97M-V": [5.6, 8.0, 9.6, 10.7], "spread": [3.1, 2.5, 2.1, 1.9]}}, "log10_chance_that_a_colliding_molecule_reacts_before_it_leaves": {"r²SCAN+rVV10": [-25.0, -19.7, -16.1, -13.6], "rev-vdW-DF2": [-23.4, -18.4, -15.0, -12.7], "optB88-vdW": [-27.2, -21.5, -17.6, -14.8], "HSE06-D3(BJ)": [-24.8, -19.5, -16.0, -13.5], "ωB97M-V": [-19.4, -16.3, -14.3]}, "log10_rate_per_site_per_second_if_it_were_the_only_reaction": {"r²SCAN+rVV10": [-19.7, -14.4, -10.9, -8.4], "rev-vdW-DF2": [-18.1, -13.2, -9.8, -7.6], "optB88-vdW": [-22.0, -16.3, -12.4, -9.7], "HSE06-D3(BJ)": [-19.6, -14.3, -10.8, -8.3], "ωB97M-V": [-19.2, -14.2, -11.2, -9.1], "spread": [3.9, 3.1, 2.6, 2.1]}}, {"equation": "C₆H₁₁* + H₂ → C₆H₁₂ + H*", "vibrations": "calculated and estimated", "over_its_transition_state_from_the_bound_molecule": {"log10_prefactor_per_second_at_250_C": 11.7, "log10_rate_constant_per_second": {"r²SCAN+rVV10": [-22.7, -16.1, -11.7, -8.5], "rev-vdW-DF2": [-22.2, -15.7, -11.3, -8.1], "optB88-vdW": [-23.9, -17.1, -12.5, -9.1], "HSE06-D3(BJ)": [-22.3, -15.8, -11.4, -8.2], "ωB97M-V": [-26.9, -19.5, -14.5, -10.9], "spread": [4.7, 3.8, 3.2, 2.8]}}, "log10_rate_per_site_per_second_if_it_were_the_only_reaction": {"rev-vdW-DF2": [-30.8], "optB88-vdW": [-32.2, -25.4, -20.9, -17.6], "HSE06-D3(BJ)": [-30.8], "ωB97M-V": [-34.6, -27.4, -22.5, -19.0]}}]}, "run_times": ["r²SCAN+rVV10 relaxation, with the learned potential PET-MAD choosing the steps, 9 runs (136 to 155 atoms): 92 to 205 s each on 16 vCPUs (AMD EPYC, Intel Xeon).", "r²SCAN+rVV10 single point, with a search for lower electronic states, 13 runs (136 to 155 atoms): 219 to 386 s each on 16 vCPUs (AMD EPYC, Intel Xeon).", "r²SCAN+rVV10 relaxation of a molecule in the DFT code, with the learned potential PET-MAD choosing the steps, 3 runs (2 to 19 atoms): 13 to 66 s each on 8 vCPUs (AMD EPYC, Intel Xeon).", "r²SCAN+rVV10 single point of a molecule in the DFT code, with a search for lower electronic states, 3 runs (2 to 19 atoms): 18 to 139 s each on 8 vCPUs (AMD EPYC, Intel Xeon).", "search for the step's paths with the learned potential PET-MAD and D3(BJ), 2 runs (155 atoms): 6,110 to 10,326 s each on 32 vCPUs (AMD EPYC).", "r²SCAN+rVV10 search for saddles and their ends in the DFT code, with the learned potential PET-MAD choosing the steps, 2 runs (155 atoms): 3,715 to 7,748 s each on 16 vCPUs (AMD EPYC, Intel Xeon).", "anneals by molecular dynamics, and relaxations with a learned potential, and not DFT, 2 runs (136 to 137 atoms): 14 to 44 s each on one shared H100.", "rev-vdW-DF2 single point of a molecule in the DFT code, with a search for lower electronic states, 3 runs (2 to 19 atoms): 10 to 36 s each on 8 vCPUs (AMD EPYC, Intel Xeon).", "optB88-vdW single point of a molecule in the DFT code, with a search for lower electronic states, 3 runs (2 to 19 atoms): 10 to 62 s each on 8 vCPUs (AMD EPYC, Intel Xeon).", "HSE06-D3(BJ) single point of a molecule in the DFT code, with a search for lower electronic states, 2 runs (2 to 18 atoms): 9 to 50 s each on 8 vCPUs (AMD EPYC).", "ωB97M-V single point of a molecule in the DFT code, with a search for lower electronic states, 2 runs (2 to 18 atoms): 25 to 139 s each on 8 vCPUs (AMD EPYC).", "HSE06-D3(BJ) single point of a molecule in the DFT code, with a search for lower electronic states (19 atoms): 12 s on one H200.", "ωB97M-V single point of a molecule in the DFT code, with a search for lower electronic states (19 atoms): 15 s on one H200.", "rev-vdW-DF2 single point, with a search for lower electronic states, 5 runs (137 to 155 atoms): 83 to 110 s each on 16 vCPUs (AMD EPYC).", "optB88-vdW single point, with a search for lower electronic states, 5 runs (137 to 155 atoms): 90 to 101 s each on 16 vCPUs (AMD EPYC).", "HSE06-D3(BJ) single point, with a search for lower electronic states, 5 runs (137 to 155 atoms): 21 to 26 s each on one H200.", "ωB97M-V single point, with a search for lower electronic states, 5 runs (137 to 155 atoms): 41 to 48 s each on one H200.", "rev-vdW-DF2 single points on 4 structures in the DFT code, with a search for lower electronic states (155 atoms): 327 s on 16 vCPUs (AMD EPYC).", "optB88-vdW single points on 4 structures in the DFT code, with a search for lower electronic states (155 atoms): 406 s on 16 vCPUs (AMD EPYC).", "HSE06-D3(BJ) single points on 4 structures in the DFT code, with a search for lower electronic states (155 atoms): 90 s on one H200.", "ωB97M-V single points on 4 structures in the DFT code, with a search for lower electronic states (155 atoms): 184 s on one H200.", "search for the lowest product with the learned potential PET-MAD and D3(BJ) (155 atoms): 777 s on 32 vCPUs (AMD EPYC).", "r²SCAN+rVV10 search near a path's top in the DFT code, with the learned potential PET-MAD choosing the steps (155 atoms): 1,509 s on 16 vCPUs (AMD EPYC).", "r²SCAN+rVV10 force constants by finite differences in the DFT code, 10 runs (136 to 155 atoms): 126 to 1,366 s each on 16 vCPUs (AMD EPYC, Intel Xeon).", "r²SCAN+rVV10 force constants by finite differences in the DFT code, 2 runs (2 to 19 atoms): 25 to 1,557 s each on 8 vCPUs (AMD EPYC, Intel Xeon)."]}